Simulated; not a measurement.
{"title": "HCl breaking the Si–O back bond of (*O)₂SiF₂, on α-cristobalite SiO₂(101) with 4.9 NH₂ per nm² (after 1 HF)", "sort": "cleavage of a back bond", "process": "chemical etching, by neutral molecules or atoms in a vacuum, with no ions, light or solvent", "equation": "(*O)₂SiF₂ + HCl(g) → (*O)SiClF₂ + *OH", "notation": "A star marks an atom that is bound to the rest of the solid, a dot a dangling bond, and (g) one molecule or atom in the gas.", "surface": "α-cristobalite SiO₂(101) with 4.9 NH₂ per nm². On the reacting Si atom, F took the place of NH₂. The surface had already been through (*O)₃SiF + HF(g) → (*O)₂SiF₂ + *OH. Each earlier step gave the lowest such product that a search found, whatever its barrier.", "molecules": ["HCl, hydrogen chloride"], "series": [{"series": "A molecule breaks one of a surface atom's bonds (the proton's relay: none; the surface: α-cristobalite SiO₂(101) with 4.9 NH₂ per nm²; the site: 1; the bond: to *O (a back bond); the atom's end groups: F₂; the atom's bonds to the solid: 2; the earlier steps: 1 × HF)", "what_changes": "the etchant", "here": "HCl"}, {"series": "A molecule breaks one of a surface atom's bonds (the etchant: HCl; the proton's relay: none; the atom's end groups: F₂; the atom's bonds to the solid: 2; the earlier steps: 1 × HF; the kind of bond: one to the solid)", "what_changes": "the surface and its site, and where an atom has unlike bonds the one that breaks", "here": "α-cristobalite SiO₂(101) with 4.9 NH₂ per nm²; site 1; (*O)₂SiF₂; bond to *O (a back bond)"}, {"series": "A molecule breaks one of a surface atom's bonds (the etchant: HCl; the proton's relay: none; the surface: α-cristobalite SiO₂(101) with 4.9 NH₂ per nm²; the site: 1; the atom's end groups at first: F; the kind of bond: one to the solid; the earlier steps' gas: HF)", "what_changes": "the number of earlier steps on that atom", "here": "1, (*O)₂SiF₂, bond to *O (a back bond)"}], "method": {"slab": "The slab was cut from the bulk crystal, with two sheets of tetrahedra. Its lowest layers are held at the bulk's places, and their cut bonds are capped with H. Its top was annealed with the learned potential PET-MAD-S 1.6, and r²SCAN+rVV10 then chose among several forms. For this record DFT relaxed all but the 40 held atoms of the slab's 120 (Si₃₂N₇H₂₃O₅₆F₂), in a periodic cell of 12.86 by 12.86 Å at 99° (1.63 nm²) that is 22.5 Å high. The cell's sides and the held atoms' places were set beforehand, with our DFT code, another plane-wave PAW code.", "dft": "Plane-wave PAW DFT in VASP 6.6.1, with a cutoff of 500 eV, the Γ point alone, Gaussian smearing of 0.01 eV and a dipole correction. Each gas is one molecule in a box, at the same cutoff. The PAW datasets are VASP's Cl_h, F_GW_new, H_GW, N_GW_new, O_GW_new and Si, whose projectors are applied in real space on slabs. Structures were converged on r²SCAN+rVV10's own forces, to 0.03 eV/Å unless a doubt says otherwise, by our optimiser, in which a learned potential only chooses the next point. Each energy is then a single point from a fresh start, with its total moment held at a whole number. Where a closed shell on a slab had orbitals that polarise easily, or a narrow gap, a start with opposed moments was tried too, and a triplet if that won, if the gap was narrow or, in r²SCAN+rVV10, if one atom had filled and empty levels close together. A molecule with a small gap was tried at other total moments. Other methods began from r²SCAN+rVV10's moments, and on a slab kept an open shell's total. The lowest state is given, and that search can miss a lower one. The values in HSE06-D3(BJ), rev-vdW-DF2 and RPBE are such single points on r²SCAN+rVV10's structures, and not those methods' own minima or saddles. RPBE has no dispersion term, so can put a state that dispersion binds, as it does a large adsorbed molecule, far too high. Short launches in RPBE start each run, seed its spins, and print the charges of r²SCAN+rVV10's orbitals, which they then hold still. Their energies and forces, of which VASP can warn, aren't used. HSE06's exact exchange is on VASP's coarser grid (PRECFOCK = Fast), which by an estimate puts about 1% of such cases off by 0.02 to 0.05 eV, or over 10% of a small value.", "search": "Paths were searched with the potential PET-MAD (PET-MAD-S 1.6, learned from r²SCAN without spin), with D3(BJ) added. From 2 choices of reacting atoms it relaxed 179 poses with the bonds half made, tried to climb from 26 of them to saddles, and drove the bonds from 16 other starts, and found 20 paths, repeats included. One of the lowest paths was then tried in DFT. Each saddle has a negative curvature in DFT, and was followed down on both sides. A lower path, or another reaction altogether, may exist. Any barrier between the gas and the path's start wasn't searched for in DFT. Beside those counts, a second search from 40 new starts, with another learned potential, offered DFT no further path. The lowest product was also sought by a second search, from new starts. Adsorbed forms were then sought again, by 114 relaxations on PET-MAD, this time also keeping those in which a proton passes to a base. Some began on the nearby NH₂ groups, which was only tried for hydrogen halides. DFT relaxed 3 of the new forms, which gave the adsorbed complex.", "clusters": "A value “on a cluster” is the slab's in HSE06-D3(BJ), plus the named method's less HSE06-D3(BJ)'s on H15ClF2N2O2Si4, which is cut from each structure around the reacting atoms, with H on its 10 cut bonds. A gas is its own cluster. Those runs are PySCF's, all-electron and scalar-relativistic (X2C), with density fitting and no counterpoise correction. The functionals are in x2c-TZVPPall with added diffuse functions, and the VV10 and rVV10 terms are evaluated on densities that were converged without them. CCSD(T) is on restricted Hartree–Fock orbitals in x2c-TZVPPall, with a frozen core, and without the empty natural orbitals that MP2 and HSE06 hardly fill. MP2 adds those orbitals and the step to x2c-QZVPPall with diffuse functions, without extrapolating. Whatever the cluster leaves out, such as most of a molecule's binding by dispersion, stays the hybrid's. As a test of the cut, the change from r²SCAN+rVV10 to HSE06-D3(BJ) in the barrier differs by 0.02 eV between cluster and slab, or 1% of that value. In six steps of deposition, ωB97M-V's values on a cluster lay a mean 0.07 eV (6%) from its values on the whole slab in our DFT code, mostly binding more, and 0.19 eV (25%) for one adsorption.", "zero_point_terms": "They are harmonic, from the vibrations of 8 atoms at and around the reacting bonds, with all the others held. DFT's are from central differences of 0.03 Å, which soften the turning of an X–H, so that a free H₂'s or HF's reads up to about 200i cm⁻¹. "}, "known_errors": ["Where 17 saddles from the same search were set against experiments, mostly for small molecules on silicon and metals, r²SCAN+rVV10's energy from the gas was off by 0.38 eV on average (70% of their mean size), and too low in 16. Against seven measured activation energies of eliminations from silanes, halodisilanes and germanes in the gas, r²SCAN+rVV10 with zero-point terms was off by 0.18 eV on average (8%), and missed our mark on the changes between like reactions (0.28 eV off, or about 100% of their mean size). On those molecules ωB97M-V (7%) and CCSD(T) (5%) met our marks. The highest step of one atom's removal didn't predict the measured activation energies of eight whole etches of Si and SiO₂, and missed our mark. Three of those, all by halogens or their atoms, had a stage for which no path to a stable product was found, and the other five were off by 0.8 eV on average (about 80%). These checks, and any counts of repeated searches, are from calculations in our DFT code, another code. The quickest 26 of 28 steps that were searched afresh in both codes had the same sort of outcome, though in one a search found only a part of the path. Their r²SCAN+rVV10 barriers and other energies differed by a mean 0.018 eV (under 2%), and by at most 0.05 eV but for two reaction energies (0.13 and 0.28 eV), whose searches probably found different products. The other 2 weren't compared.", "In a random 44 steps with a whole barrier, a harder search from another seed moved that by a mean 0.04 eV (3%), and lowered no highest saddle by over 0.05 eV, but in two it found only a barrier 0.3 or 0.5 eV (5 or 48%) higher. Of eight with a partial or stray path, it lowered one by 1.05 eV (75% of those barriers' mean). Of 11 with no barrier, it gave a saddle in one. ", "Energies are electronic ones, extrapolated to no smearing, with no zero-point, thermal or entropy terms and no spin–orbit coupling. They hold for this slab and coverage, and the slab's size wasn't varied for this case.", "A lower adsorbed form may still lie nearby. ", "A surface that earlier steps prepared may not be in its lowest form. "], "doubts": ["Some of these results are doubtful; see the notes after them."], "reacting_bonds": {"mechanism_searched": "The reacting Si atom gains Cl, and the O atom from which it parts gains H.", "site_and_mechanism": "directly", "bonds_to_form": ["Si81–Cl121", "O85–H122"], "bonds_to_break": ["Cl121–H122", "Si81–O85"]}, "outcome": "Two saddles were found on the path.", "values": [{"quantity": "barrier", "definition": "The energy of saddle 1 less that of the adsorbed complex. It's the path's largest rise from a minimum to a later saddle. The path itself starts 0.38 eV above the latter, and no barrier between those two was calculated. Each method takes its own largest such value, among the sound states that it calculated, so in RPBE it's from the adsorbed complex to saddle 2.", "eV": {"r²SCAN+rVV10": 1.62, "CCSD(T) on a cluster": 1.71, "HSE06-D3(BJ)": 1.67, "rev-vdW-DF2": 1.56, "RPBE": 1.74, "ωB97M-V on a cluster": 1.61}}, {"quantity": "saddle's energy from the gas", "definition": "The energy of saddle 1 less that of the reactants apart. It's negative where the saddle lies below the gas's level. Each method takes its own largest such value, among the sound states that it calculated, so in RPBE it's from the reactants apart to saddle 2.", "eV": {"r²SCAN+rVV10": 0.92, "CCSD(T) on a cluster": 1.2, "HSE06-D3(BJ)": 0.99, "rev-vdW-DF2": 0.91, "RPBE": 1.45, "ωB97M-V on a cluster": 1.07}}, {"quantity": "reverse barrier", "definition": "The energy of saddle 1 less that of intermediate 1. It's the largest such rise on the way back from the path's end.", "eV": {"r²SCAN+rVV10": 0.64, "CCSD(T) on a cluster": 0.73, "HSE06-D3(BJ)": 0.65, "rev-vdW-DF2": 0.59, "RPBE": 0.48, "ωB97M-V on a cluster": 0.73}}, {"quantity": "largest rise", "definition": "Each method's own largest rise from one state to a later one, between the reactants and the products, among the states that it calculated. In r²SCAN+rVV10 it's from the adsorbed complex to saddle 1.", "eV": {"r²SCAN+rVV10": 1.62, "CCSD(T) on a cluster": 1.71, "HSE06-D3(BJ)": 1.67, "rev-vdW-DF2": 1.56, "RPBE": 1.74, "ωB97M-V on a cluster": 1.61}}, {"quantity": "adsorption energy", "definition": "The energy of the adsorbed complex less that of the reactants apart. It's negative where the gas binds, and includes a proton's move to a base. Only places near the reacting sites were searched.", "eV": {"r²SCAN+rVV10": -0.7, "CCSD(T) on a cluster": -0.51, "HSE06-D3(BJ)": -0.69, "rev-vdW-DF2": -0.65, "RPBE": -0.29, "ωB97M-V on a cluster": -0.55}}, {"quantity": "reaction energy", "definition": "The energy of the path's end less that of the reactants apart. It's negative where the step releases energy. The product is the minimum in which this path ends, and may not be the lowest.", "eV": {"r²SCAN+rVV10": 0.49, "CCSD(T) on a cluster": 0.67, "HSE06-D3(BJ)": 0.53, "rev-vdW-DF2": 0.48, "RPBE": 1.13, "ωB97M-V on a cluster": 0.55}}, {"quantity": "reaction energy to the lowest product found", "definition": "The same equation's energy, to the lowest product of a separate search over sites and conformers, which a learned potential proposed and DFT relaxed. No path to that product was calculated. This case's series take this value. Its route or site: directly. In it O78 is bonded to H122 and Si54; Si81 is bonded to F119, F118, O85 and Cl121; Cl121 is bonded to Si81; H122 is bonded to O78.", "eV": {"r²SCAN+rVV10": 0.02, "HSE06-D3(BJ)": 0.02, "rev-vdW-DF2": 0.01, "RPBE": 0.3}, "agreement": "The slab's 3 methods with dispersion agree on the sign, and span 0.01 eV."}], "notes": ["In the adsorbed complex a proton is already shared or has passed to a base, and no other bond has changed. That is the lowest state found before the highest saddle.", "Where two minima follow each other on the path, the saddle between them wasn't located. They can differ in conformation or in bonding."], "states": {"about": "All of these are r²SCAN+rVV10's, unless a key names another method. An atom's number is its place in the cell, and a bonded neighbour is any atom within about 1.3 times the sum of the covalent radii, which at a saddle can be a mere contact. Energies count from the surface before the step, with any arriving gas far away. An imaginary wavenumber is from DFT's curvature along a direction that the optimiser's model gave, so its size is roughly a lower limit. Stiff vibrations are the harmonic ones above 1300 cm⁻¹, of the atoms around the reacting bonds alone. A slab's gap and edges are those of the whole thin slab at its k-points, surface states and underside included, so they aren't the material's own. Where a molecule has no bound empty level, its LUMO is a state of its box. The dipole is the whole cell's, and is positive where its positive end is on top. Bader's charges are from VASP's smooth valence density, in basins that critic2 found, and in tests lay up to 0.23 e from those of our DFT code (about 6% of Si's, and 10% of H's). ", "in_order": [{"state": "the surface before the step", "is": "a minimum", "lengths_Å": {"Si81–O85": 1.59}, "bonded_neighbours_Å": {"Si81": "F119 1.58, F118 1.59, O78 1.59, O85 1.59", "O85": "Si81 1.59, Si61 1.62"}, "bader_charges_e": {"Si81": 3.28, "O85": -1.62}, "gap_eV": {"r²SCAN+rVV10": 5.37, "HSE06-D3(BJ)": 6.1}, "band_edges_from_the_vacuum_eV": {"r²SCAN+rVV10": {"highest_filled": -6.1, "lowest_empty": -0.73}, "HSE06-D3(BJ)": {"highest_filled": -6.87, "lowest_empty": -0.76}}, "dipole_e_Å": 0.83, "angles_deg": {"Si81–O85–Si61": 147}}, {"state": "the arriving gas", "is": "a molecule of HCl", "lengths_Å": {"Cl121–H122": 1.28}, "stiff_vibrations_per_cm": [2979], "bonded_neighbours_Å": {"Cl121": "H122 1.28", "H122": "Cl121 1.28"}, "bader_charges_e": {"Cl121": -0.3, "H122": 0.3}, "homo_lumo_gap_eV": {"r²SCAN+rVV10": 7.79, "HSE06-D3(BJ)": 8.3}}, {"state": "the adsorbed complex", "is": "a minimum off the path, the lowest that was found before the step's heavy atoms react, which may lie at another site", "energy_eV": -0.7, "lengths_Å": {"Cl121–H122": 1.75, "H122–N109": 1.15, "H122–Si82": 2.35}, "stiff_vibrations_per_cm": [1584], "bonded_neighbours_Å": {"Si82": "O86 1.60, O80 1.60, O58 1.62, N109 1.78", "N109": "H115 1.02, H112 1.04, H122 1.15, Si82 1.78", "Cl121": "none", "H122": "N109 1.15"}, "bader_charges_e": {"Si82": 3.21, "N109": -1.58, "Cl121": -0.76, "H122": 0.52, "sum over the atoms from the gas": -0.24}, "gap_eV": {"r²SCAN+rVV10": 4.56, "HSE06-D3(BJ)": 5.23}, "dipole_e_Å": 0.12, "other_bonds_since_the_reactants": "N109–H122 formed"}, {"state": "the path's start", "is": "a minimum", "energy_eV": -0.33, "lengths_Å": {"Si81–Cl121": 4.03, "O85–H122": 2.18, "Cl121–H122": 1.29, "Si81–O85": 1.6}}, {"state": "saddle 1", "is": "a saddle", "energy_eV": 0.92, "lengths_Å": {"Si81–Cl121": 2.57, "O85–H122": 1.07, "Cl121–H122": 1.74, "Si81–O85": 1.75}, "angles_deg": {"H122–Cl121–Si81": 56, "O85–Si81–Cl121": 72, "Cl121–H122–O85": 136, "Si81–O85–H122": 96}, "stiff_vibrations_per_cm": [2191], "bonded_neighbours_Å": {"Si81": "F118 1.59, F119 1.60, O78 1.62, O85 1.75, Cl121 2.57", "O85": "H122 1.07, Si61 1.70, Si81 1.75", "Cl121": "Si81 2.57", "H122": "O85 1.07"}, "bader_charges_e": {"Si81": 3.23, "O85": -1.55, "Cl121": -0.7, "H122": 0.63, "sum over the atoms from the gas": -0.06}, "gap_eV": {"r²SCAN+rVV10": 5.21, "HSE06-D3(BJ)": 6.03}, "dipole_e_Å": 0.44}, {"state": "intermediate 1", "is": "a minimum", "energy_eV": 0.28, "lengths_Å": {"Si81–Cl121": 2.08, "O85–H122": 1.0, "Cl121–H122": 2.73, "Si81–O85": 1.99}, "stiff_vibrations_per_cm": [1350, 3025], "bonded_neighbours_Å": {"Si81": "F118 1.60, F119 1.63, O78 1.63, O85 1.99, Cl121 2.08", "O85": "H122 1.00, Si61 1.67, Si81 1.99", "Cl121": "Si81 2.08", "H122": "O85 1.00"}, "bader_charges_e": {"Si81": 3.21, "O85": -1.53, "Cl121": -0.75, "H122": 0.7, "sum over the atoms from the gas": -0.05}, "gap_eV": {"r²SCAN+rVV10": 5.05, "HSE06-D3(BJ)": 5.79}, "dipole_e_Å": 0.55}, {"state": "intermediate 2", "is": "a minimum", "energy_eV": 0.29, "lengths_Å": {"Si81–Cl121": 2.07, "O85–H122": 1.0, "Cl121–H122": 2.75, "Si81–O85": 2.02}}, {"state": "saddle 2", "is": "a saddle", "energy_eV": 0.87, "lengths_Å": {"Si81–Cl121": 2.04, "O85–H122": 0.97, "Cl121–H122": 3.2, "Si81–O85": 3.51}, "angles_deg": {"H122–Cl121–Si81": 57, "O85–Si81–Cl121": 76, "Cl121–H122–O85": 107, "Si81–O85–H122": 30}, "stiff_vibrations_per_cm": [3710], "bonded_neighbours_Å": {"Si81": "F119 1.59, F118 1.62, O78 1.61, Cl121 2.04", "O85": "H122 0.97, Si61 1.61", "Cl121": "Si81 2.04", "H122": "O85 0.97"}, "bader_charges_e": {"Si81": 3.17, "O85": -1.48, "Cl121": -0.75, "H122": 0.68, "sum over the atoms from the gas": -0.07}, "gap_eV": {"r²SCAN+rVV10": 5.38, "HSE06-D3(BJ)": 6.08}, "dipole_e_Å": 0.85}, {"state": "the path's end", "is": "a minimum", "energy_eV": 0.49, "lengths_Å": {"Si81–Cl121": 2.06, "O85–H122": 0.97, "Cl121–H122": 3.3, "Si81–O85": 3.47}, "stiff_vibrations_per_cm": [3580], "bonded_neighbours_Å": {"Si81": "F119 1.61, F118 1.66, O78 1.64, Cl121 2.06, N98 2.10", "O85": "H122 0.97, Si61 1.62", "Cl121": "Si81 2.06", "H122": "O85 0.97"}, "bader_charges_e": {"Si81": 3.18, "O85": -1.48, "Cl121": -0.76, "H122": 0.69, "sum over the atoms from the gas": -0.07}, "gap_eV": {"r²SCAN+rVV10": 5.5, "HSE06-D3(BJ)": 6.2}, "dipole_e_Å": 0.81, "other_bonds_since_the_reactants": "Si81–N98 formed"}]}, "structures": {"about": "Positions in Å of the reacting groups and the atoms that hold them, with the vacuum along +z. The minima and saddles are r²SCAN+rVV10's. The slab is periodic in its plane, so two bonded atoms may be printed a cell apart.", "the path's start": "Si61 7.45 14.04 11.82; O78 3.82 13.39 12.38; Si81 4.98 13.25 13.45; O85 6.47 13.26 12.87; N98 1.36 11.15 14.02; F118 4.85 14.46 14.47; F119 4.76 11.97 14.35; Cl121 8.32 11.92 15.27; H122 7.78 12.03 14.11", "saddle 2": "Si61 7.56 14.02 11.77; O78 3.37 13.08 12.59; Si81 3.60 12.72 14.14; O85 6.86 13.17 12.94; N98 1.57 11.38 13.82; F118 4.76 13.81 14.45; F119 2.67 13.13 15.36; Cl121 4.56 11.02 14.70; H122 6.09 13.51 13.40", "the path's end": "Si61 7.43 14.05 11.83; O78 3.31 13.07 12.61; Si81 3.35 12.58 14.16; O85 6.49 13.19 12.82; N98 1.61 11.47 13.80; F118 4.55 13.65 14.54; F119 2.53 12.99 15.49; Cl121 4.41 10.88 14.67; H122 5.84 13.58 13.43"}, "notes_on_the_results": {"doubts": ["Its top sheet keeps the crystal's tilts. In r²SCAN+rVV10 another pattern of tilts is lower, by 9 meV for each NH₂."]}, "run_times": ["search for the lowest product with the learned potential PET-MAD and D3(BJ), 2 runs (120 to 122 atoms): 547 to 636 s each on 16 vCPUs (AMD EPYC).", "relaxations with the learned potential PET-MAD and D3(BJ) (120 atoms): 825 s on 8 vCPUs (AMD EPYC).", "search for the step's paths with the learned potential PET-MAD and D3(BJ) (122 atoms): 5,544 s on 16 vCPUs (AMD EPYC).", "starts for a second search with the learned potential PET-MAD and D3(BJ) (122 atoms): 577 s on 8 vCPUs (AMD EPYC).", "searches for saddles and their ends with a learned potential, and not DFT (122 atoms): 24 s on one shared H100.", "first guesses at the step's saddles with the learned potential PET-MAD and D3(BJ) (122 atoms): 405 s on 16 vCPUs (Intel Xeon).", "relaxations with a learned potential, and not DFT (122 atoms): 28 s on one shared H100.", "checks of the proposed structures with the learned potential PET-MAD and D3(BJ) (122 atoms): 20 s on 8 vCPUs (AMD EPYC).", "search for adsorbed complexes with the learned potential PET-MAD and D3(BJ) (122 atoms): 588 s on 16 vCPUs (Intel Xeon).", "single points of a molecule or a capped cluster in HSE06-D3(BJ), ωB97M-V, r²SCAN+rVV10, in a triple-zeta basis, in PySCF, 2 runs (2 to 24 atoms): 6 to 246 s each on 8 vCPUs (AMD EPYC, Intel Xeon).", "CCSD(T) of a molecule or a capped cluster in a triple-zeta basis, with MP2 in a quadruple-zeta one, in PySCF (24 atoms): 1,814 s on 16 vCPUs (AMD EPYC).", "CCSD(T) of a molecule or a capped cluster in a triple-zeta basis, with MP2 in a quadruple-zeta one, in PySCF (2 atoms): 8 s on 8 vCPUs (AMD EPYC).", "single points of a molecule or a capped cluster in HSE06-D3(BJ), ωB97M-V, r²SCAN+rVV10, in a triple-zeta basis, in PySCF, 5 runs (26 atoms): 165 to 385 s each on 16 vCPUs (AMD EPYC, Intel Xeon).", "CCSD(T) of a molecule or a capped cluster in a triple-zeta basis, with MP2 in a quadruple-zeta one, in PySCF, in which at least one calculation stopped for want of memory, 5 runs (26 atoms): 74 to 327 s each on 16 vCPUs (AMD EPYC, Intel Xeon).", "CCSD(T) of a molecule or a capped cluster in a triple-zeta basis, with MP2 in a quadruple-zeta one, in PySCF, 5 runs (26 atoms): 1,570 to 3,414 s each on 32 vCPUs (AMD EPYC, Intel Xeon)."]}